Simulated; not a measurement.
{"formula": "Ba2Ho(BO3)2Cl", "space_group": "P2_1/m", "property": "point defect", "of": {"defect": "Zr on Ho's site"}, "method": {"name": "r²SCAN supercell at one k-point, searched from several starting structures in PBEsol, corrected for its size, and set against HSE06's band edges", "program": "VASP 6.6.1, with our DFT code for the band edges and the permittivity, and pydefect 0.10.1 for the correction"}, "notes": ["Charges from +1 to −1 were calculated, in a supercell of 96 atoms whose images lie 12.4 Å apart. There, at one mean-value k-point, away from Γ, VASP relaxed 13 defect structures with PBEsol, and then, with r²SCAN, the best at each charge that the defect held. A relaxation stops, often at its first step in the second functional, once it is predicted to gain under 4 meV more in the first or 8 meV in the second, and that gain is counted. One that runs out of steps may have up to 50 meV left. The size correction (after Kumagai and Oba) uses a static permittivity of 9.4 to 12.7 by axis.", "Only the nearest neighbours are listed, so longer bonds may be left out.", "The remaining notes are on the crystal's structure and ground state.", "Ho is calculated as trivalent, with its 4f electrons held in the core, so their moment and levels are left out. Its PAW file is pslibrary's, regenerated with an added f projector that was set by agreement with VASP.", "The gap in r²SCAN is usually too narrow, but the 4f levels that are left out, above all Pr's and Tb's, can really lie inside a wide gap, and make the real one narrower still."], "caution": "Some of these results are doubtful; see the notes after them.", "structure": {"cell": {"a": 6.412, "b": 5.297, "c": 11.283, "beta": 96.17}, "sites": [["Ba", "2e", 0.0915, 0.25, 0.205], ["Ba", "2e", 0.3433, 0.25, 0.5757], ["Ho", "2e", 0.3484, 0.25, 0.9138], ["B", "2e", 0.6232, 0.25, 0.2733], ["B", "2e", 0.7898, 0.25, 0.9278], ["O", "2e", 0.4761, 0.25, 0.3531], ["O", "2e", 0.9938, 0.25, 0.9075], ["O", "4f", 0.2921, 0.5272, 0.764], ["O", "4f", 0.3255, 0.5303, 0.0649], ["Cl", "2e", 0.8513, 0.25, 0.5869]], "relaxed_in": "r²SCAN", "starting_structure": "a measured one from the Crystallography Open Database"}, "values": {"stable_charges": null, "transition_levels": null, "formation_energy_with_fermi_level_at_valence_band_top_eV": null, "formation_energy_with_fermi_level_in_mid_gap_eV": null}, "ground_state": {"method": "r²SCAN", "program": "our DFT code", "energy_above_hull_meV_per_atom": 0, "magnetic_order_without_4f_moments": "none"}, "notes_on_the_results": {"notes": ["The band edges are HSE06's, by our DFT code, 5.8 eV apart. Aligned by the mean electrostatic potential, HSE06's valence-band top lies 0.81 eV below r²SCAN's, and its conduction-band bottom 0.29 eV above r²SCAN's, whose gap is 4.72 eV with the supercell's settings. The 4f electrons of Ho are held in the core, so any band edge, level or trapping that they would bring is left out. Unless it is said below, a deep level stays put while those edges move, so its depth changes by that edge's shift.", "The defect's levels aren't settled, since at a charge of 0 a run didn't finish or didn't settle.", "The study goes on without counting those runs of the defect, so none of the numbers below is settled. As the Fermi level rises through the gap, the defect's charge goes from +1 to 0. (+1/0) lies 4.37 eV above the valence-band top and 1.45 eV below the conduction-band bottom: its electron traps itself on a single Zr (one with 7 O neighbours). That comes from the closed shell's own orbital, counted from the band edge, which avoids the self-interaction that spreads such a carrier. This level moves with that edge, so HSE06's shift is no part of its depth. A missing state could only deepen the donor level.", "At a charge of +1, it has 7 O at 2.10 to 2.28 Å, where Ho had 7 O at 2.24 to 2.38 Å. At a charge of 0 the defect has the trapped electron. 85% of its orbital is on one Zr. The Zr's 7 bonds to O, of 2.10 to 2.28 Å, lengthen by between 0.05 and 0.09 Å.", "Formation energy, not settled: −0.65 eV with the Fermi level in mid-gap (−3.56 eV at the valence-band top and 0.81 eV at the conduction-band bottom), under the conditions of growth that favour the defect most, with chemical potentials, counted from the elements at 0 K, of −2.54 eV for Zr and −3.74 eV for Ho, in equilibrium with solid BaCl₂ from the Materials Project, solid ZrB₂ from the Materials Project, solid BaZrO₃ from the Materials Project, solid Ba₂(BO₃)Cl (structure by analogy) and solid BaZr(BO₃)₂ from the Materials Project. Where the energy is below zero, the defect would form until it had moved the Fermi level.", "At a charge of 0 the defect can capture a hole from the valence-band top, which frees 4.37 eV. Its luminescence isn't settled, since its levels aren't, so these numbers are only for information. The atoms then move, by 2.3 amu^½ Å in mass-weighted distance, and give 1.01 eV to phonons, so the emission peaks at 3.36 eV. Of that relaxation, 0.39 eV is the correction for the cell's size, mostly for the ions' polarisation beyond it. The motion and its forces are only those within the cell. By the forces that set off that motion, the phonons' mean energy is 95 meV, and so the Huang–Rhys factor is 11. That makes the band 0.73 eV wide at half its height in the cold, and 0.75 eV at 300 K. The two states' parabolas cross 2.8 eV up, which is the classical barrier to capture without light. Any error in HSE06's gap passes into these energies.", "At a charge of 0 and −1 at least one starting structure didn't settle, or rearranged the whole cell, and is left out. Where Zr has a partly filled d or f shell, its levels are less sure, since r²SCAN misplaces such a shell."], "on_the_method": {"known_error": "Twenty donors' levels were 0.15 eV from measured ones on average, but the seven deeper than 0.1 eV were 0.4 off and the worst 1.4; formation energies were 0.5 eV off for Schottky and Frenkel pairs, nearly all in halides, and a like calculation of neutral oxygen vacancies was 0.8 eV off."}}, "run_times": {"this_property": ["Our DFT code, r²SCAN single point (24 atoms, 24 k-points): 29 s on 4 vCPUs (Intel Xeon).", "Our DFT code, HSE06 single point with band energies (24 atoms, 18 k-points, bands at 1 k-point): 70 s on 16 vCPUs (AMD EPYC).", "Our DFT code, r²SCAN single point with band energies (24 atoms, 64 k-points, bands at 4 k-points): 10 s on 16 vCPUs (AMD EPYC).", "Our DFT code, r²SCAN DFPT Γ-point phonons, permittivity and Born charges with their ground state (24 atoms, 24 k-points): 9.2 min on 16 vCPUs (AMD EPYC).", "pydefect, finite-size charge corrections, 18 runs: 2 to 3 s each on 4 vCPUs, summing to 44 s.", "Its runs, timed or not, include those on the perfect crystal, and any on an element, but not those behind its hull of competing phases."]}}